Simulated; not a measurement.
{"formula": "K3ScSb2O6", "space_group": "P-3m1", "property": "effective masses", "method": {"name": "r²SCAN without spin–orbit coupling or phonons, as the bare bands' conductivity masses, averaged over each edge's carriers at 300 K", "program": "The DFT code and BoltzTraP2 26.3.1", "known_error": "In our tests against HSE06 with spin–orbit coupling, r²SCAN's mean masses were 8% off for the electrons of 12 semiconductors and 13% off for the holes of nine, which were mostly too light."}, "notes": ["A carrier's mass is the harmonic mean over directions.", "The distance to the next band is the least at one k-point, among the states within 0.1 eV of the edge.", "The remaining notes are on the crystal's structure and ground state.", "The gap in r²SCAN is typically 20 to 30% too narrow, by our tests."], "structure": {"cell": {"a": 5.884, "c": 7.002}, "sites": [["K", "1a", 0, 0, 0], ["K", "2d", "1/3", "2/3", 0.3512], ["Sc", "1b", 0, 0, 0.5], ["Sb", "2d", "1/3", "2/3", 0.8139], ["O", "6i", 0.1675, 0.8325, 0.6805]], "relaxed_in": "r²SCAN", "starting_structure": "a calculated one from the Alexandria database"}, "values": {"electron_mass_mₑ": 0.81, "electron_masses_by_direction_mₑ": {"in the ab plane": 0.74, "along c": 0.98}, "electron_density_of_states_mass_mₑ": 1.2, "effective_density_of_conduction_states_at_300_K_per_cm3": 3.4e+19, "conduction_bottom_at": "K", "distance_to_the_next_conduction_band_eV": 0.93, "hole_mass_mₑ": 1.2, "hole_masses_by_direction_mₑ": {"in the ab plane": 1.1, "along c": 1.4}, "hole_density_of_states_mass_mₑ": 1.2, "effective_density_of_valence_states_at_300_K_per_cm3": 3.2e+19, "valence_top_at": "Γ", "distance_to_the_next_valence_band_eV": 0.52}, "ground_state": {"method": "r²SCAN", "program": "dft", "energy_above_hull_meV_per_atom": 0, "magnetic_order": "none"}, "run_times": {"this_property": ["r²SCAN single point with band energies (12 atoms, 4×4×4 k-mesh, bands at 38 k-points): 10 s on 4 vCPUs (Intel Xeon).", "r²SCAN single point with band energies, 4 runs (12 atoms, 4×4×4 k-mesh): from 11 s (bands at 207 k-points) to 20 s (bands at 216 k-points) on 16 vCPUs (Intel Xeon), summing to 64 s.", "BoltzTraP2, band interpolation and Boltzmann transport (12 atoms, 3 bands, 421 irreducible k-points): 4 s on 4 vCPUs (AMD EPYC).", "Together these used 18 vCPU-minutes."]}}